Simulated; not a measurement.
{"formula": "GeS", "space_group": "Pnma", "property": "the gap's shift by zero-point motion and by warming, and its slope", "method": {"name": "the gap with temperature, starting from the crystal as relaxed in r²SCAN+rVV10", "program": "VASP 6.6.1; our DFT code; the learned potential PET-OMAD", "settings": {"functional": "r2SCAN"}, "run_in": "r²SCAN", "in_general": "Second-order perturbation theory (Allen, Heine and Cardona, non-adiabatic) shifts the ground state's band edges by PBEsol's or r²SCAN's harmonic phonons, corrected for long polar waves. Thermal expansion comes from a learned potential, which relaxes the crystal itself, and its effect from the ground state's method. Anharmonicity, spin–orbit coupling and excitons are omitted. PBE's zero-point shifts mostly lie within 25% of measured ones (Miglio and others, 2020), and slopes are usually too gentle. A run that names no functional takes r²SCAN where the tool allows that for the crystal, and otherwise PBEsol. In our tests on 15 crystals, r²SCAN's zero-point shifts were 40% over measured ones at the median. PBEsol's shifts are ABINIT's or Quantum ESPRESSO 7.5's, with our own pseudopotentials. r²SCAN's are VASP's, from displaced supercells. Our scripts join the sums and work out α, the expansion, supercells' force constants and, outside ABINIT, the longest waves."}, "structure": {"cell": {"a": 10.574, "b": 3.604, "c": 4.424}, "sites": [["Ge", "4c", 0.1244, 0.25, 0.1302], ["S", "4c", 0.3476, 0.25, 0.9902]], "relaxed_in": "r²SCAN+rVV10", "starting_structure": "a measured one from the Crystallography Open Database"}, "values": {"zero-point_shift_of_the_gap_with_r²SCAN's_phonons_in_meV": null, "shift_of_the_gap_at_300_K_from_the_static_crystal's_with_r²SCAN's_phonons_in_meV": null, "change_of_the_gap_with_temperature_near_300_K_with_r²SCAN's_phonons_in_meV/K": null, "change_of_the_gap_with_temperature_near_300_K_at_a_fixed_lattice_with_r²SCAN's_phonons_in_meV/K": -0.268, "zero-point_shift_of_the_gap_at_a_fixed_lattice_with_r²SCAN's_phonons_in_meV": -75, "shift_of_the_gap_at_300_K_at_a_fixed_lattice_with_r²SCAN's_phonons_in_meV": -125, "band_gap_at_300_K_with_r²SCAN's_phonons_in_eV": null, "Fröhlich_coupling_α_of_the_more_strongly_coupled_carrier_with_r²SCAN's_phonons": 0.8}, "notes_on_the_results": {"notes": ["The gap with temperature, by the non-adiabatic theory of Allen, Heine and Cardona in VASP, with r²SCAN's electrons and harmonic phonons in the ground state's own cell. Between the ground state's band edges this calculation has a gap of 1.32 eV.", "At a fixed lattice, zero-point motion moves the valence edge (at Γ) by +39 meV and the conduction edge (at Γ) by −36, and so the gap by −75. At 300 K these are +53, −71 and −125 meV.", "For comparison, the long-range field of polar phonons alone would bind a hole by 29 meV (α = 0.8, with ⟨√m⟩² = 1.2 electron masses), and an electron by 19 meV (α = 0.5, with ⟨√m⟩² = 0.46 electron masses). That is Fröhlich's αħω, with ε∞ = 10.6, ε₀ = 17.8 and a mean polar phonon of 37 meV. The Born charges and ε∞ are by perturbation theory in our DFT code, with r²SCAN.", "The phonons' mean energy is 23 meV. The atoms' root mean square displacements along one axis at 0 and 300 K are, in pm: S 5.5 and 11.2; Ge 4.8 and 11.7.", "The thermal expansion is by the quasi-harmonic approximation to first order, in the learned potential PET-OMAD, on a structure that the potential relaxed and DFT didn't. Put on the ground state's own cell, it changes the volume by +0.16% at 0 K and +1.04% at 300 K, by which temperature it has changed a by +0.34%, b by +0.45% and c by +0.24%. In r²SCAN+rVV10 that moves the gap by +16 and +44 meV, with a slope of +0.131 meV/K near 300 K. That expansion may be far off, as the learned potential that gives it has no dispersion, which layers, chains and molecules need.", "At a fixed lattice, the gap changes by −0.268 meV/K near 300 K. With the expansion's +16 and +44 meV, its shifts at 0 and 300 K would be −60 and −81 meV, with a slope of −0.137 meV/K, but those totals count as no value.", "The phonons were calculated in one supercell, of 72 atoms and with one wave vector for its electrons, and interpolated to a mesh of 8×24×20, with a correction for longer polar waves. Halving that mesh moves the shifts at 0 and 300 K by 7 and 8 meV, and the slope by 0.01 meV/K."]}, "run_times": {"this_calculation": ["Our DFT code, r²SCAN single point (8 atoms, 120 k-points): 5 s on 4 vCPUs (Intel Xeon).", "Our DFT code, r²SCAN DFPT permittivity and Born charges with their ground state (8 atoms, 120 k-points, 288-point k-mesh for the field's response in a reduced basis): 4.6 min on 16 vCPUs (Intel Xeon).", "The learned potential PET-OMAD, relaxation, and quasi-harmonic phonons in supercells (8-atom unit cell): 93 s on 4 vCPUs (AMD EPYC).", "Our DFT code, r²SCAN+rVV10 single point, 4 runs (8 atoms, 240 k-points): 16 to 20 s each on 4 vCPUs (AMD EPYC), summing to 73 s.", "Our DFT code, r²SCAN+rVV10 single point with band energies, 7 runs (8 atoms, 60 k-points): from 7 s (bands at 17 k-points) to 17 s (bands at 47 k-points) on 4 vCPUs (AMD EPYC), summing to 90 s."]}}